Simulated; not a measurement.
{"formula": "H10B2N2", "space_group": "Pc", "property": "Bader charges", "method": {"name": "r²SCAN+rVV10, with Bader's analysis of the density", "program": "our DFT code", "known_error": "In our tests on over 100 crystals, our DFT code's and VASP's mean charges of an element differed by 0.01 e in the median, and by about 0.3 e at most, in perchlorates, where our DFT code's match a calculation with all the electrons."}, "notes": ["Sites are numbered by element in the order of the structure's list, and are given only where an element's atoms differ by 0.05 e or more.", "A Bader charge is not an oxidation state: in a salt it's usually smaller, and in an alloy it also counts how the atoms share the space.", "Our own script averages the atoms' charges, and gives any maximum of the density on a bond between two like atoms of a non-metal or metalloid to those atoms.", "The remaining notes are on the crystal's structure and ground state.", "In a crystal of molecules, the gap in r²SCAN+rVV10 was typically 35 to 45% narrower than by G₀W₀ in our tests."], "values": {"mean_charges_e": {"N": -1.45, "H": -0.11, "B": 2.0}, "charges_of_unlike_sites_e": {"N1": -1.33, "N2": -1.58, "H1": 0.45, "H2": -0.65, "H3": -0.65, "H4": 0.41, "H5": 0.42, "H6": -0.65, "H7": -0.65, "H8": -0.66, "H9": 0.47, "H10": 0.43, "B1": 2.06, "B2": 1.93}, "mean_basin_volumes_Å3": {"N": 13.5, "H": 6.8, "B": 2.7}}, "structure": {"cell": {"a": 7.271, "b": 4.363, "c": 7.452, "beta": 121.55}, "sites": [["N", "2a", 0, 0.2549, 0], ["N", "2a", 0.4086, 0.2564, 0.2734], ["H", "2a", 0.023, 0.1847, 0.8824], ["H", "2a", 0.1471, 0.2499, 0.3541], ["H", "2a", 0.1825, 0.1351, 0.7266], ["H", "2a", 0.4128, 0.4896, 0.2652], ["H", "2a", 0.4414, 0.1767, 0.164], ["H", "2a", 0.5704, 0.2559, 0.6325], ["H", "2a", 0.6054, 0.128, 1.0057], ["H", "2a", 0.7711, 0.2508, 0.5256], ["H", "2a", 0.8546, 0.1674, 0.967], ["H", "2a", 0.9817, 0.4871, 0.9885], ["B", "2a", 0.1851, 0.144, 0.2262], ["B", "2a", 0.6008, 0.1526, 0.4984]], "relaxed_in": "r²SCAN+rVV10", "starting_structure": "a calculated one from the Materials Cloud three-dimensional crystals database, as copied in the data set Massive Atomic Diversity"}, "ground_state": {"method": "r²SCAN+rVV10", "program": "our DFT code", "energy_above_hull_meV_per_atom": 50, "magnetic_order": "none"}, "run_times": {"this_property": ["Our DFT code, r²SCAN+rVV10 single point with Bader charges (28 atoms, 180 k-points): 16 s on 16 vCPUs (AMD EPYC)."]}}